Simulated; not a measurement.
{"formula": "Sc12Co6Te", "space_group": "Im-3", "property": "electric field gradients and quadrupole couplings", "method": {"name": "r²SCAN", "program": "dft", "known_error": "In our tests on 74 crystals, none a known magnet or with a U, 83 quadrupole couplings lay typically 10% from the measured ones, but small ones can be far off, and in four salts with nearly degenerate d orbitals Fe's Mössbauer splittings were mostly 1.6 to 3 times too large."}, "notes": ["The gradients are for atoms at rest. Vzz is the tensor's principal value of largest size. A coupling is the size of eQVzz/h, for the isotope's tabulated quadrupole moment Q (Stone, IAEA, INDC(NDS)-0833, 2021).", "Spin–orbit coupling is left out, which can move the gradients at and beside Te. In our tests it moved some heavy elements' by next to nothing, and Bi's in Bi₂Se₃ by over half.", "The gradients are those of the magnetic state, whose order, uneven filling of the orbitals or slight distortion can give a site a gradient or an asymmetry that the structure's symmetry forbids. Where it makes a site's atoms differ, the largest is given. An NQR line leaves out the hyperfine field of that order, which would split it.", "The remaining notes are on the crystal's structure and ground state.", "r²SCAN can give a metal moments that are too large, or that the real one lacks, and can choose the wrong order."], "caution": "Some of these results are doubtful; see the notes after them.", "structure": {"cell": {"a": 9.003}, "sites": [["Sc", "24g", 0, 0.2012, 0.3007], ["Co", "12e", 0.1192, 0, 0.5], ["Te", "2a", 0, 0, 0]], "relaxed_in": "r²SCAN", "starting_structure": "a calculated one from the Alexandria database"}, "values": {"sites": {"Sc": {"Vzz_1e21_V_per_m2": -3.02, "asymmetry": 0.6, "Vzz_axis": "at 81° to its shortest bond (to Co)", "isotope": "45Sc", "quadrupole_coupling_size_MHz": 16.0, "highest_NQR_line_MHz": 3.31}, "Co": {"Vzz_1e21_V_per_m2": 5.22, "asymmetry": 0.74, "isotope": "59Co", "quadrupole_coupling_size_MHz": 53.0, "highest_NQR_line_MHz": 10.7}, "Te": {"Vzz_1e21_V_per_m2": 0.0}}}, "ground_state": {"method": "r²SCAN", "program": "dft", "energy_above_hull_meV_per_atom": 53, "magnetic_order": "ferromagnetic"}, "notes_on_the_results": {"notes": ["At Co, a coarser mesh of k-points may change the gradient by up to a quarter, or by 0.04 × 10²¹ V/m² where it is small."]}, "run_times": {"this_property": ["r²SCAN single point with electric field gradients, 2 runs (19 atoms, spin-polarised): 1.9 min (256 k-points) and 2.0 min (8×8×8 k-mesh) on 16 vCPUs (Intel Xeon)."]}}